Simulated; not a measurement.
{"material": "amorphous Ge₂₄Te₄₈S₂₈", "family": "selector and phase-change alloys", "design": {"base": "Te", "second": "Ge", "second_percent": 24, "third": "S", "third_percent": 28, "fourth": null, "fourth_percent": 0}, "nominal_atomic_percent": {"Ge": 24.0, "S": 28.0, "Te": 48.0}, "method": "One cell of this glass, which learned potentials quenched from the melt and DFT then relaxed. One cell's values scatter about the glass's. The melts were cooled under a load, which was chosen to bring six trial glasses near their measured densities. So fast a quench leaves more disorder than a real glass has, and the composition may really crystallise or unmix. VASP then calculated the cells in r²SCAN+rVV10 at one k-point, without spin. A cell counts as relaxed if no force is over 0.15 eV/Å. A learned potential proposes how the ions follow a strain or a field, and directions in which it slides are pinned. That can leave one cell's modulus a fifth too high. The moduli are Voigt's averages, an upper bound. Neighbours are counted within 0.4 Å of the sum of their covalent radii but not across four-membered rings, and their means are over the atoms. The mean bond length averages each kind of bond's median. The formation energy is from the elements' crystals and molecules, whose runs had their own cutoff and k-meshes, with no correction. The electrons' responses are plain r²SCAN's. The spectrum is of independent electrons on a finer mesh, with the empty bands raised by HSE06's shift. Tauc's line is fitted where α is 100,000 to 400,000 per cm. The index is at 1550 nm, from that spectrum alone. The index leaves out the defects' absorption, below the Tauc gap or under 0.25 eV in r²SCAN. A nearly gapless cell's index can be a fifth from the others'.", "check_against_measurements": {"summary": "Against measurements on chalcogenide films and glasses, this method's mean error, and its root-mean-square error in a change, were: density 3% low and 4% (32 cases, and 1 with no value); Young's modulus 14% low and 20% (32 cases); index 7% high and 11% (18 cases); dielectric constant κ 4% high and 24% (8 cases, and 2 with no value); Tauc gap 22% low and 29% (27 cases). Over amorphous materials of all sorts, they were 1% high and 2% for 50 bond lengths, and 1% high and 13% for 53 coordination numbers. Between like materials the Tauc gap did no better than predicting no change. There were too few cases to judge dielectric constant κ. No formation energy or thermal conductivity was compared.", "properties": {"density": {"bar": "met", "least_change_taken_as_resolved": "10%"}, "Young's modulus": {"bar": "missed, with an error in a change of 20%, against a bar of 13% and 44% for predicting no change", "least_change_taken_as_resolved": "22%"}, "refractive index": {"bar": "missed, with an error in a change of 11%, against a bar of 3.5% and 22% for predicting no change", "least_change_taken_as_resolved": "13%"}, "mean bond length": {"bar": "missed, with an error in a change of 2.7% among films, against a bar of 2% and 22% for predicting no change", "least_change_taken_as_resolved": "4%"}, "mean coordination number": {"bar": "missed, with an error in a change of 13% (15% among films), against a bar of 10% and 69% for predicting no change", "least_change_taken_as_resolved": "17%"}}, "failed": {"Tauc gap, between like materials": "an error in a change of 29%, against a bar of 9% and 24% for predicting no change"}}, "atoms_in_the_cell": {"Ge": 24, "S": 28, "Te": 48}, "density_g_per_cm3": 4.563, "youngs_modulus_gpa": 21.214, "mean_coordination": 2.54, "mean_bond_length_angstrom": 2.502, "formation_energy_ev_per_atom": -0.081, "bulk_modulus_gpa": 13.94, "shear_modulus_gpa": 8.51, "failures": [], "structure_from_the_learned_potential": {"cubic_cell_side_angstrom": 14.744, "positions_angstrom": {"Ge": [[12.721, 2.614, 12.924], [11.199, 12.27, 1.453], [2.344, 9.531, 2.553], [6.208, 10.17, 10.218], [6.708, 3.75, 12.497], [1.069, 8.516, 14.12], [4.351, 1.352, 13.391], [7.149, 1.18, 4.805], [9.671, 3.101, 6.246], [14.383, 5.895, 2.676], [14.048, 8.285, 11.087], [11.025, 5.001, 1.016], [3.615, 3.549, 10.806], [9.427, 2.539, 2.771], [2.064, 6.141, 1.801], [12.342, 3.628, 3.997], [10.591, 8.979, 6.891], [9.265, 12.404, 13.152], [5.583, 3.177, 4.913], [9.869, 9.621, 3.355], [12.495, 7.788, 13.463], [5.735, 12.751, 12.682], [9.744, 3.141, 10.322], [11.048, 0.232, 11.407]], "S": [[3.53, 7.647, 2.657], [7.705, 13.546, 12.018], [11.019, 10.026, 1.48], [13.707, 6.381, 12.207], [13.803, 8.536, 0.367], [11.357, 8.742, 4.783], [11.527, 1.834, 2.944], [8.804, 1.05, 6.369], [14.525, 3.821, 3.856], [3.598, 11.195, 3.408], [11.895, 3.31, 6.183], [9.438, 13.27, 0.446], [3.252, 3.257, 12.969], [8.871, 4.21, 12.081], [6.509, 1.906, 13.757], [9.235, 3.659, 0.86], [2.037, 6.511, 14.273], [11.43, 5.54, 3.17], [7.979, 0.886, 2.727], [11.089, 12.8, 11.827], [8.789, 3.98, 4.396], [2.183, 10.167, 0.376], [5.185, 10.65, 12.153], [10.945, 1.33, 13.341], [12.24, 9.362, 11.874], [9.361, 0.953, 10.096], [5.826, 3.615, 10.449], [1.177, 9.195, 11.961]], "Te": [[7.377, 6.826, 5.347], [14.263, 12.647, 9.968], [0.095, 1.154, 12.742], [1.164, 13.239, 7.873], [12.056, 10.816, 8.131], [4.083, 0.404, 6.74], [11.559, 6.872, 8.218], [6.221, 7.579, 10.043], [8.148, 12.4, 7.861], [13.3, 12.957, 0.094], [0.202, 0.243, 3.634], [3.927, 8.395, 6.218], [6.135, 5.873, 13.927], [0.792, 3.963, 8.519], [11.198, 13.035, 3.943], [5.498, 4.649, 7.092], [0.367, 12.656, 2.113], [8.823, 9.887, 13.014], [2.814, 9.472, 8.56], [4.115, 14.38, 11.427], [0.143, 7.14, 4.97], [10.766, 13.159, 7.511], [7.931, 9.021, 6.9], [8.759, 10.636, 10.083], [8.725, 11.836, 4.079], [8.867, 4.547, 8.272], [4.748, 11.418, 8.393], [0.919, 1.849, 0.703], [13.281, 0.624, 10.028], [14.168, 7.901, 8.511], [5.776, 13.763, 4.993], [2.357, 1.806, 9.276], [3.168, 0.178, 0.659], [3.407, 3.864, 1.867], [13.335, 4.205, 0.137], [3.209, 2.166, 4.709], [0.092, 9.655, 3.888], [3.115, 5.833, 6.058], [8.194, 7.724, 2.737], [13.996, 14.458, 6.213], [5.9, 4.639, 2.782], [4.478, 7.171, 12.154], [12.311, 3.644, 10.49], [5.743, 10.056, 3.447], [5.676, 12.698, 0.52], [10.203, 7.031, 14.381], [6.631, 10.051, 0.784], [2.336, 5.701, 10.206]]}}, "structure_relaxed_by_dft": {"cubic_cell_side_angstrom": 14.721, "positions_angstrom": {"Ge": [[12.696, 2.685, 12.936], [11.208, 12.141, 1.227], [2.316, 9.519, 2.518], [6.166, 9.984, 10.297], [6.703, 3.68, 12.459], [1.089, 8.387, 14.101], [4.424, 1.251, 13.349], [7.379, 1.336, 5.248], [9.837, 3.434, 6.34], [14.415, 5.843, 2.628], [14.128, 8.205, 11.028], [11.053, 4.93, 1.049], [3.64, 3.393, 10.722], [9.459, 2.573, 2.969], [2.135, 6.095, 1.938], [12.429, 3.705, 4.061], [10.474, 8.878, 6.715], [9.283, 12.468, 13.011], [5.562, 3.145, 5.215], [9.715, 9.55, 3.165], [12.534, 7.661, 13.407], [5.748, 12.613, 12.707], [9.732, 3.233, 10.298], [11.041, 0.311, 11.328]], "S": [[3.557, 7.682, 2.775], [7.645, 13.463, 11.871], [10.806, 9.912, 1.198], [13.824, 6.295, 12.172], [13.792, 8.473, 0.358], [11.236, 8.682, 4.589], [11.554, 1.83, 3.206], [9.229, 1.303, 6.547], [14.622, 3.819, 3.896], [3.485, 11.325, 3.258], [12.044, 3.717, 6.273], [9.473, 13.292, 0.328], [3.323, 3.155, 12.907], [8.856, 4.264, 12.069], [6.589, 1.807, 13.702], [9.296, 3.528, 0.957], [2.047, 6.385, 14.358], [11.452, 5.558, 3.178], [8.001, 0.91, 3.091], [11.079, 12.836, 11.654], [8.803, 4.14, 4.48], [2.234, 10.057, 0.324], [5.273, 10.462, 12.307], [10.941, 1.345, 13.303], [12.323, 9.271, 11.838], [9.306, 1.056, 10.087], [5.862, 3.517, 10.387], [1.312, 9.03, 11.935]], "Te": [[6.913, 6.88, 5.174], [14.131, 12.731, 9.736], [0.135, 1.256, 12.642], [0.814, 13.37, 7.49], [11.759, 10.805, 7.982], [4.377, 0.477, 7.468], [11.528, 6.939, 8.24], [5.874, 7.436, 9.91], [7.871, 12.947, 8.164], [13.311, 12.809, 14.598], [0.058, 0.221, 3.456], [3.581, 8.673, 6.269], [6.107, 5.819, 13.859], [1.384, 3.774, 7.82], [11.303, 12.834, 3.714], [5.243, 4.916, 7.119], [0.367, 12.607, 1.945], [9.044, 9.901, 12.894], [2.538, 9.783, 8.604], [4.126, 14.205, 11.412], [14.675, 7.221, 4.931], [10.562, 13.137, 7.256], [7.843, 8.959, 6.818], [8.772, 10.27, 10.164], [8.732, 11.859, 3.862], [8.815, 4.738, 8.337], [4.774, 11.396, 8.566], [0.995, 1.886, 0.613], [13.224, 0.765, 9.922], [14.173, 7.919, 8.447], [6.46, 13.636, 5.822], [2.286, 1.552, 9.33], [3.176, 0.073, 0.61], [3.456, 3.774, 1.958], [13.399, 4.257, 0.189], [3.474, 1.576, 5.08], [0.026, 9.725, 3.781], [2.692, 6.08, 6.026], [7.997, 7.684, 2.516], [13.54, 14.524, 5.913], [5.938, 4.442, 2.969], [4.309, 6.963, 12.128], [12.301, 3.733, 10.486], [5.61, 10.318, 3.647], [5.766, 12.82, 0.539], [10.219, 6.857, 14.264], [6.55, 10.042, 1.036], [2.248, 5.426, 9.956]]}}, "run_times": ["melt and quench on a learned NEP in LAMMPS, and an anneal on PET-MAD-S 1.6, 6 runs (100 atoms): 733 to 1,394 s each on 4 vCPUs (AMD EPYC, Intel Xeon).", "r²SCAN+rVV10 relaxation in VASP, 6 runs (100 atoms): 451 to 2,323 s each on 16 vCPUs (AMD EPYC, Intel Xeon).", "r²SCAN response to a field in VASP, 4 runs (100 atoms): 2,116 to 2,829 s each on 16 vCPUs (AMD EPYC, Intel Xeon).", "r²SCAN+rVV10 force constants in VASP, 4 runs (100 atoms): 758 to 984 s each on 16 vCPUs (AMD EPYC, Intel Xeon).", "r²SCAN+rVV10 elastic constants in VASP, 6 runs (100 atoms): 873 to 1,524 s each on 16 vCPUs (AMD EPYC, Intel Xeon).", "HSE06 levels in VASP, 4 runs (100 atoms): 172 to 271 s each on 16 vCPUs (AMD EPYC, Intel Xeon).", "r²SCAN optical spectrum in VASP, 4 runs (100 atoms): 529 to 985 s each on 16 vCPUs (AMD EPYC, Intel Xeon)."]}